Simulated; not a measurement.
{"formula": "Sc4CoZn", "space_group": "F-43m", "property": "Bader charges", "method": {"name": "r²SCAN, with Bader's analysis of an all-electron density by linearised augmented plane waves (LAPW), on the structure that was relaxed by PAW", "program": "The DFT code, after a first analysis in the DFT code", "known_error": "LAPW is used since a first analysis by PAW showed a very flat density between the atoms. There a small change of the density can create, remove or multiply the electrons outside the atoms, and the DFT code warns that even a small error or strain can change an atom's charge by over 1 e. We give no figure for LAPW's own error, and these values are for one functional, one volume and one k-mesh, and for its default basis. A larger basis can still change or remove a faint maximum."}, "notes": ["Sites are numbered by element in the order of the structure's list, and are given only where an element's atoms differ by 0.05 e or more.", "A Bader charge is not an oxidation state: in a salt it's usually smaller, and in an alloy it also counts how the atoms share the space.", "Our own script averages the atoms' charges, and gives any maximum of the density on a bond between two like atoms of a non-metal or metalloid to those atoms.", "Electrons between the atoms, as in an electride, count as an atom's unless the density has a maximum there.", "The remaining notes are on the crystal's structure and ground state.", "r²SCAN puts the magnetic metals Cr, Fe and Co too low in energy beside many of their compounds, so one that has been made can seem unstable, most of all where that element is among its competing phases."], "caution": "The crystal's structure or ground state is in some doubt; see the notes after the results.", "structure": {"cell": {"a": 12.304}, "sites": [["Sc", "16e", 0.1014, 0.1014, 0.1014], ["Sc", "24f", 0.3118, 0, 0], ["Sc", "24g", 0.559, 0.25, 0.25], ["Co", "16e", 0.8919, 0.8919, 0.8919], ["Zn", "16e", 0.3276, 0.3276, 0.3276]], "relaxed_in": "r²SCAN", "starting_structure": "a calculated one from the Alexandria database"}, "values": {"mean_charges_e": {"Sc": 1.14, "Co": -2.73, "Zn": -1.56}, "charges_of_unlike_sites_e": {"Sc1": 1.28, "Sc2": 0.97, "Sc3": 1.22}, "mean_basin_volumes_Å3": {"Sc": 14.5, "Co": 29.2, "Zn": 26.6}, "electrons_outside_the_atoms_per_formula_unit": 0.28}, "ground_state": {"method": "r²SCAN", "program": "dft", "energy_above_hull_meV_per_atom": 28, "magnetic_order": "antiferromagnetic", "kind_of_order_is_decided_in_this_method": false}, "notes_on_the_results": {"notes": ["The density has maxima away from the nuclei, whose 0.28 electrons per formula unit belong to no atom.", "Of those electrons, 0.16 lie in maxima that are faint: on the way to a nearby nucleus the density falls by at most 0.18%. The charges of a formula unit's atoms add up to the electrons outside the atoms, and so depend on them too.", "No other run in this record confirms LAPW's figures.", "The LAPW run was spin-polarised, and its cell of 48 atoms ended with an absolute magnetisation of 7.11 μB, for the first analysis's 6.02. Its warning lost_moment compares with the moments that it began with.", "The basins leave out 2% of the cell, where the density is under 0.001 electrons per bohr³ or belongs to no atom.", "The remaining notes are on the crystal's structure and ground state.", "The magnetic order is undecided, since the lowest states are too close to rank with confidence. DFT often gives a metal weak moments that the real one lacks, so this one's may not be real."]}, "run_times": {"this_property": ["r²SCAN single point with Bader charges (48 atoms, 108 k-points, spin-polarised): 6.4 min on 16 vCPUs (AMD EPYC).", "r²SCAN all-electron LAPW single point with Bader charges (48 atoms, 108 k-points, spin-polarised): 47 min on 16 vCPUs (Intel Xeon).", "Together these used 14 vCPU-hours."]}}